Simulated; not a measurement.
{"formula": "BAsO4", "space_group": "I-4", "property": "point defect", "of": {"defect": "interstitial O"}, "method": {"name": "HSE06 supercell at one k-point, with the atoms held where r²SCAN left them after a search in PBEsol, and corrected for its size", "program": "VASP 6.6.1, with our DFT code for the band gap and the permittivities, and pydefect 0.10.1 for the correction"}, "notes": ["Charges from +4 to −2 were calculated, in a supercell of 78 atoms whose images lie 10.0 Å apart. There, at one mean-value k-point, away from Γ, VASP relaxed 25 defect structures with PBEsol, and then, with r²SCAN, the best at each charge that the defect held. A relaxation stops, often at its first step in the second functional, once it is predicted to gain under 4 meV more in the first or 8 meV in the second, and that gain is counted. One that runs out of steps may have up to 50 meV left. The size correction (after Kumagai and Oba) uses a static permittivity of 5.1 to 6.0 by axis.", "VASP then ran HSE06 on six of the defect's structures and on the perfect cell, with the atoms held. Those are the states that were stable in r²SCAN or might become so, and the hybrid hasn't tested any other charge. The valence-band top is the perfect cell's highest level, moved by r²SCAN's step from its k-point to the true top, and the gap of 6.9 eV is HSE06's by our DFT code.", "Each charge's spin was chosen at a k-point that splits degenerate levels, and in PBEsol unless another came close there, so a higher one may be the true one. Only its likeliest places were calculated, so a lower one may have been missed. Only the nearest neighbours are listed, so longer bonds may be left out.", "The remaining notes are on the crystal's structure and ground state.", "The gap in r²SCAN is typically 20 to 30% too narrow, by our tests."], "caution": "Some of these results are doubtful; see the notes after them.", "values": {"host_band_gap_eV": 6.86, "stable_charges": [2, 1, 0, -1, -2], "transition_levels": [{"charges": "+2/+1", "above_valence_band_eV": 0.72, "below_conduction_band_eV": 6.14}, {"charges": "+1/0", "above_valence_band_eV": 2.14, "below_conduction_band_eV": 4.72}, {"charges": "0/-1", "above_valence_band_eV": 4.02, "below_conduction_band_eV": 2.84}, {"charges": "-1/-2", "above_valence_band_eV": 4.94, "below_conduction_band_eV": 1.92}]}, "structure": {"cell": {"a": 4.486, "c": 6.813}, "sites": [["B", "2a", 0, 0, 0], ["As", "2c", 0, 0.5, 0.25], ["O", "8g", 0.1579, 0.2246, 0.1175]], "relaxed_in": "r²SCAN", "starting_structure": "a measured one from the Crystallography Open Database"}, "ground_state": {"method": "r²SCAN", "program": "our DFT code", "energy_above_hull_meV_per_atom": 0, "magnetic_order": "none"}, "notes_on_the_results": {"notes": ["As the Fermi level rises through the gap, the defect's charge goes from +2 to +1, then 0, then −1, then −2. (+2/+1) lies 0.72 eV above the valence-band top and 6.14 eV below the conduction-band bottom. (+1/0) lies 2.14 eV above the valence-band top and 4.72 eV below the conduction-band bottom. (0/−1) lies 4.02 eV above the valence-band top and 2.84 eV below the conduction-band bottom. (−1/−2) lies 4.94 eV above the valence-band top and 1.92 eV below the conduction-band bottom.", "Counting from the valence-band top, the study from r²SCAN's energies, in the same gap, has (+3/+2) at 0.21 eV; (+2/+1) at 0.92 eV; (+1/0) at 2.11 eV; (0/−1) at 3.87 eV; (−1/−2) at 4.92 eV. That study's figures are by VASP.", "At a charge of −2, it has 2 As at 1.88 Å, and one O atom has moved 1.0 Å away from it. At a charge of −1, with one unpaired electron and 72% of the atoms' spin on one O, it has 1 As at 1.78 Å and 1 O at 2.12 Å, and one O atom has moved 0.7 Å away from it. At a charge of 0, it has 1 O at 1.53 Å and 1 As at 1.79 Å. At a charge of +1, with one unpaired electron and 74% of the atoms' spin on one O, it has 1 O at 1.34 Å. At a charge of +2, with two unpaired electrons and 90% of the atoms' spin on two O, it has 1 O at 1.25 Å.", "At a charge of +3, HSE06 leaves a force of 2.5 eV/Å, net of any in the perfect cell, on an atom of a localised state that misses being stable by 0.08 eV, so that state might gain up to some tenths of an eV by relaxing.", "Where this defect's charge is +3, an atom has left its site, or a carrier lies some way off, so the defect has no clear centre. The size correction's point charge is then put at whichever of several places, among the defect's parts, makes the correction largest. One point charge describes so extended a defect only roughly, so that energy and its levels are less sure.", "In the study in r²SCAN, the last hole at a charge of +2 is bound hardly more deeply, if at all, than one that traps itself in the perfect crystal, which gains 0.91 eV with its self-interaction avoided. So it may belong or pass to the host, and that charge may not be stable. HSE06 often makes so wide a gap too narrow, by a few tenths of an eV or, in the widest, by over 2 eV, so levels may lie further from one edge or both than is given, and one just inside the true gap may be missed.", "The remaining notes are on the crystal's structure and ground state.", "An estimate puts this formula's other structure higher. It rests on a stored DFT result in our DFT code's r²SCAN+rVV10, shifted by a fit to the scale of our DFT code's r²SCAN. Only the shift depends on a structure that a learned potential relaxed."], "on_the_method": {"known_error": "This sort of defect wasn't checked systematically, but donors' levels deeper than 0.1 eV were 0.3 eV from measured ones on average, and anion vacancies' 0.5 eV."}}, "run_times": {"this_property": ["Our DFT code, r²SCAN single point (6 atoms, 5×5×5 k-mesh): 4 s on 4 vCPUs (Intel Xeon 6975P-C).", "Our DFT code, HSE06 single point with band energies (6 atoms, 75 k-points, bands at 2 k-points): 12 s on 16 vCPUs (Intel Xeon).", "Our DFT code, r²SCAN single point with band energies (6 atoms, 7×7×7 k-mesh, bands at 4 k-points): 6 s on 4 vCPUs (Intel Xeon).", "Our DFT code, r²SCAN DFPT Γ-point phonons, permittivity and Born charges with their ground state (6 atoms, 5×5×5 k-mesh, further k-points of its own for the field's response): 17 s on 4 vCPUs (AMD EPYC).", "pydefect, finite-size charge corrections, 32 runs: 2 to 3 s each on 4 vCPUs, summing to 76 s.", "Its runs, timed or not, include those on the perfect crystal, and the semilocal search for the defect's structures."]}}